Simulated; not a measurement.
{"formula": "K2LiAl3F12", "space_group": "R-3m", "property": "Bader charges", "method": {"name": "r²SCAN, with Bader's analysis of the density", "program": "our DFT code", "known_error": "In our tests on over 100 crystals, our DFT code's and VASP's mean charges of an element differed by 0.01 e in the median, and by about 0.3 e at most, in perchlorates, where our DFT code's match a calculation with all the electrons."}, "notes": ["A Bader charge is not an oxidation state: in a salt it's usually smaller, and in an alloy it also counts how the atoms share the space.", "Our own script averages the atoms' charges, and gives any maximum of the density on a bond between two like atoms of a non-metal or metalloid to those atoms.", "The remaining notes are on the crystal's structure and ground state.", "The gap of a halide in r²SCAN is typically 25 to 35% too narrow, by our tests."], "structure": {"cell": {"a": 6.922, "c": 16.924}, "sites": [["K", "6c", 0, 0, 0.3629], ["Li", "3a", 0, 0, 0], ["Al", "9d", 0.5, 0, 0.5], ["F", "18h", 0.1266, 0.8734, 0.1808], ["F", "18h", 0.1437, 0.8563, 0.9357]], "relaxed_in": "r²SCAN", "starting_structure": "a calculated one from the Alexandria database"}, "values": {"mean_charges_e": {"K": 0.93, "Li": 0.93, "Al": 2.64, "F": -0.89}, "mean_basin_volumes_Å3": {"K": 22.9, "Li": 3.0, "Al": 3.0, "F": 14.6}}, "ground_state": {"method": "r²SCAN", "program": "our DFT code", "energy_above_hull_meV_per_atom": 22, "magnetic_order": "none"}, "run_times": {"this_property": ["Our DFT code, r²SCAN single point with Bader charges (18 atoms, 6×6×6 k-mesh): 23 s on 4 vCPUs (Intel Xeon)."]}}